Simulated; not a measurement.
{"formula": "Ge2ON2", "space_group": "Cc", "property": "Bader charges", "method": {"name": "r²SCAN, with Bader's analysis of the density", "program": "our DFT code", "known_error": "In our tests on over 100 crystals, our DFT code's and VASP's mean charges of an element differed by 0.01 e in the median, and by about 0.3 e at most, in perchlorates, where our DFT code's match a calculation with all the electrons."}, "notes": ["A Bader charge is not an oxidation state: in a salt it's usually smaller, and in an alloy it also counts how the atoms share the space.", "Our own script averages the atoms' charges, and gives any maximum of the density on a bond between two like atoms of a non-metal or metalloid to those atoms.", "The remaining notes are on the crystal's structure and ground state.", "The gap in r²SCAN is typically 20 to 30% too narrow, by our tests."], "caution": "The crystal's structure or ground state is in some doubt; see the notes after the results.", "structure": {"cell": {"a": 5.35, "b": 9.717, "c": 5.313, "beta": 108.59}, "sites": [["Ge", "4a", 0, 0.0834, 0], ["Ge", "4a", 0.009, 0.2428, 0.5045], ["O", "4a", 0.1577, 0.3762, 0.379], ["N", "4a", 0.0721, 0.0784, 0.3601], ["N", "4a", 0.1512, 0.2243, 0.8689]], "relaxed_in": "r²SCAN", "starting_structure": "a calculated one from the Alexandria database"}, "values": {"mean_charges_e": {"Ge": 2.25, "O": -1.28, "N": -1.6}, "mean_basin_volumes_Å3": {"Ge": 8.6, "O": 16.6, "N": 15.8}}, "ground_state": {"method": "r²SCAN", "program": "our DFT code", "energy_above_hull_meV_per_atom": 73, "magnetic_order": "none"}, "notes_on_the_results": {"notes": ["The remaining notes are on the crystal's structure and ground state.", "Another structure of this formula, a measured one (COD 1001224) in space group Cmc2_1, lies 69 meV per atom below the crystal."]}, "run_times": {"this_property": ["Our DFT code, r²SCAN single point with Bader charges (10 atoms, 288 k-points): 83 s on 4 vCPUs (Intel Xeon)."]}}